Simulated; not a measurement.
{"title": "Cl₂ breaking its Cl–Cl bond, on bare bixbyite In₂O₃(111)", "sort": "an etchant's dissociation", "process": "chemical etching, by neutral molecules or atoms in a vacuum, with no ions, light or solvent", "equation": "the surface + Cl₂(g) → Cl (on 1 In and 1 O) + Cl (on 2 In), with the surface's In103–O115 parted", "notation": "A star marks an atom that is bound to the rest of the solid, a dot a dangling bond, and (g) one molecule or atom in the gas.", "surface": "bare bixbyite In₂O₃(111).", "molecules": ["Cl₂, chlorine"], "series": [{"series": "A molecule breaks one of its bonds on a bare surface (the surface: bare bixbyite In₂O₃(111))", "what_changes": "the etchant", "here": "Cl₂"}, {"series": "A molecule breaks one of its bonds on a bare surface (the etchant: Cl₂)", "what_changes": "the surface and its site", "here": "bare bixbyite In₂O₃(111)"}], "method": {"slab": "The slab was cut from the bulk crystal, with 3 trilayers, of which the lowest is held. Its back is bare and relaxed. For this record DFT relaxed all but the 40 held atoms of the slab's 120 (In₄₈O₇₂), in a periodic cell of 14.32 by 14.32 Å at 120° (1.78 nm²) that is 25 Å high. The cell's sides and the held atoms' places were set beforehand, with our DFT code, another plane-wave PAW code.", "dft": "Plane-wave PAW DFT in VASP 6.6.1, with a cutoff of 500 eV, the Γ point alone, Gaussian smearing of 0.01 eV and a dipole correction. Each gas is one molecule in a box, at the same cutoff. The PAW datasets are VASP's Cl_h, In_d and O_GW_new, whose projectors are applied in real space on slabs. Structures were converged on r²SCAN+rVV10's own forces, to 0.03 eV/Å unless a doubt says otherwise, by our optimiser, in which a learned potential only chooses the next point. Each energy is then a single point from a fresh start, with its total moment held at a whole number. Where a closed shell on a slab had orbitals that polarise easily, or a narrow gap, a start with opposed moments was tried too, and a triplet if that won, if the gap was narrow or, in r²SCAN+rVV10, if one atom had filled and empty levels close together. A molecule with a small gap was tried at other total moments. Other methods began from r²SCAN+rVV10's moments, and on a slab kept an open shell's total. The lowest state is given, and that search can miss a lower one. The values in HSE06-D3(BJ), rev-vdW-DF2 and RPBE are such single points on r²SCAN+rVV10's structures, and not those methods' own minima or saddles. RPBE has no dispersion term, so can put a state that dispersion binds, as it does a large adsorbed molecule, far too high. Short launches in RPBE start each run, seed its spins, and print the charges of r²SCAN+rVV10's orbitals, which they then hold still. Their energies and forces, of which VASP can warn, aren't used. HSE06's exact exchange is on VASP's coarser grid (PRECFOCK = Fast), which by an estimate puts about 1% of such cases off by 0.02 to 0.05 eV, or over 10% of a small value.", "search": "Paths were searched with the potential PET-MAD (PET-MAD-S 1.6, learned from r²SCAN without spin), with D3(BJ) added. From 9 choices of reacting atoms it relaxed 112 poses with the bonds half made, tried to climb from 18 of them to saddles, and drove the bonds from 10 other starts, and found 12 paths, repeats included. 9 of the lowest paths were then tried in DFT. The record gives one that runs downhill from the gas if there is one, and otherwise the lowest, preferring those without side reactions. Each saddle has a negative curvature in DFT, and was followed down on both sides. A lower path, or another reaction altogether, may exist. Any barrier between the gas and the path's start wasn't searched for in DFT. Beside those counts, a second search from 38 new starts, with another learned potential, offered DFT two further paths. The lowest product was sought from poses of the whole gas, and then by 211 relaxations in another learned potential, with the fragments set down at random sites or as in like cases' products. DFT relaxed 4 of the forms that those searches gave. The times that are listed leave out those searches' runs on the potentials.", "zero_point_terms": "They are harmonic, from the vibrations of 10 atoms at and around the reacting bonds, with all the others held. DFT's are from central differences of 0.03 Å, which soften the turning of an X–H, so that a free H₂'s or HF's reads up to about 200i cm⁻¹. "}, "known_errors": ["This sort of step hasn't been checked against measurements. Where 17 saddles from the same search were set against experiments, mostly for small molecules on silicon and metals, r²SCAN+rVV10's energy from the gas was off by 0.38 eV on average (70% of their mean size), and too low in 16. These checks, and any counts of repeated searches, are from calculations in our DFT code, another code. The quickest 26 of 28 steps that were searched afresh in both codes had the same sort of outcome, though in one a search found only a part of the path. Their r²SCAN+rVV10 barriers and other energies differed by a mean 0.018 eV (under 2%), and by at most 0.05 eV but for two reaction energies (0.13 and 0.28 eV), whose searches probably found different products. The other 2 weren't compared.", "In a random 44 steps with a whole barrier, a harder search from another seed moved that by a mean 0.04 eV (3%), and lowered no highest saddle by over 0.05 eV, but in two it found only a barrier 0.3 or 0.5 eV (5 or 48%) higher. Of eight with a partial or stray path, it lowered one by 1.05 eV (75% of those barriers' mean). Of 11 with no barrier, it gave a saddle in one. ", "Energies are electronic ones, extrapolated to no smearing, with no zero-point, thermal or entropy terms and no spin–orbit coupling. They hold for this slab and coverage, and the slab's size wasn't varied for this case.", "The usual search tries only some starts, at nearby pairs of sites, so for a dissociation it can miss a much easier route, such as an attack from another side or by a farther atom."], "doubts": ["Some of these results are doubtful; see the notes after them."], "reacting_bonds": {"mechanism_searched": "One Cl–Cl bond parts. The halves were drawn towards open atoms of the surface, but are free to end anywhere, or to part further.", "site_and_mechanism": "with Cl drawn to In and Cl to O", "bonds_to_break": ["Cl121–Cl122"], "pairs_that_the_search_drew_together": ["In99–Cl121", "O109–Cl122"]}, "outcome": "One saddle was found on the path. The lowest product found is Cl (on 1 O) + Cl (on 2 In).", "values": [{"quantity": "barrier", "definition": "The energy of the saddle less that of the adsorbed complex. The path itself starts 0.03 eV above the latter, and no barrier between those two was calculated.", "eV": {"r²SCAN+rVV10": 0.07, "HSE06-D3(BJ)": 0.26, "rev-vdW-DF2": 0.11, "RPBE": 0.25}, "agreement": "The slab's 3 methods with dispersion span 0.19 eV.", "zero_point_term_to_add_eV": {"r²SCAN+rVV10": 0.0}}, {"quantity": "saddle's energy from the gas", "definition": "The energy of the saddle less that of the reactants apart. It's negative where the saddle lies below the gas's level.", "eV": {"r²SCAN+rVV10": -0.6, "HSE06-D3(BJ)": -0.28, "rev-vdW-DF2": -0.47, "RPBE": 0.32}, "agreement": "The slab's 3 methods with dispersion agree on the sign, and span 0.32 eV, or 53% of r²SCAN+rVV10's value. RPBE, without dispersion, has the opposite sign to r²SCAN+rVV10.", "zero_point_term_to_add_eV": {"r²SCAN+rVV10": 0.02}}, {"quantity": "reverse barrier", "definition": "The energy of the saddle less that of the path's end.", "eV": {"r²SCAN+rVV10": 0.88, "HSE06-D3(BJ)": 1.13, "rev-vdW-DF2": 0.68, "RPBE": 0.67}, "agreement": "The slab's 3 methods with dispersion span 0.45 eV, or 51% of r²SCAN+rVV10's value.", "zero_point_term_to_add_eV": {"r²SCAN+rVV10": -0.01}}, {"quantity": "largest rise", "definition": "Each method's own largest rise from one state to a later one, between the reactants and the products, among the states that it calculated. In r²SCAN+rVV10 it's from the adsorbed complex to the saddle.", "eV": {"r²SCAN+rVV10": 0.07, "HSE06-D3(BJ)": 0.26, "rev-vdW-DF2": 0.11, "RPBE": 0.32}, "agreement": "The slab's 3 methods with dispersion span 0.19 eV.", "zero_point_term_to_add_eV": {"r²SCAN+rVV10": 0.0}}, {"quantity": "adsorption energy", "definition": "The energy of the adsorbed complex less that of the reactants apart. It's negative where the gas binds, before it reacts. Only places near the reacting sites were searched.", "eV": {"r²SCAN+rVV10": -0.67, "HSE06-D3(BJ)": -0.54, "rev-vdW-DF2": -0.58, "RPBE": 0.07}, "agreement": "The slab's 3 methods with dispersion agree on the sign, and span 0.13 eV, or 19% of r²SCAN+rVV10's value. RPBE, without dispersion, has the opposite sign to r²SCAN+rVV10.", "zero_point_term_to_add_eV": {"r²SCAN+rVV10": 0.02}}, {"quantity": "reaction energy", "definition": "The energy of the path's end less that of the reactants apart. It's negative where the step releases energy. The product is the minimum in which this path ends, and may not be the lowest.", "eV": {"r²SCAN+rVV10": -1.48, "HSE06-D3(BJ)": -1.41, "rev-vdW-DF2": -1.15, "RPBE": -0.35}, "agreement": "The slab's 3 methods with dispersion agree on the sign, and span 0.33 eV, or 22% of r²SCAN+rVV10's value. RPBE, without dispersion, has the same sign as r²SCAN+rVV10.", "zero_point_term_to_add_eV": {"r²SCAN+rVV10": 0.03}}, {"quantity": "reaction energy to the lowest product found", "definition": "The energy of the same bond's splitting, to the lowest product of a separate search over sites and conformers, which a learned potential proposed and DFT relaxed. No path to that product was calculated. This case's series take this value. In it Cl121 is bonded to In103 and In99; Cl122 is bonded to O118.", "eV": {"r²SCAN+rVV10": -2.07, "HSE06-D3(BJ)": -2.03, "rev-vdW-DF2": -1.73, "RPBE": -0.98}, "agreement": "The slab's 3 methods with dispersion agree on the sign, and span 0.34 eV, or 16% of r²SCAN+rVV10's value. RPBE, without dispersion, has the same sign as r²SCAN+rVV10."}], "rate_constants": {"about": "log₁₀ of rates in s⁻¹ over one saddle at one site, by harmonic transition-state theory. Each takes its method's energies, and r²SCAN+rVV10's quantum vibrations of the atoms that the zero-point terms cover, with those under 50 cm⁻¹ raised to that. The spread is that of the methods with dispersion. It isn't the whole error, since tunnelling, other paths, anharmonic motion and the other atoms' entropy are left out. None is given where a barrier is too low for the theory, or from a molecule that the method binds by under 3kT. They haven't been checked against measurements, and aren't rates of growth or etching.", "tables": [{"of": "From the gas over the saddle. It's for a free site and an ideal gas at 1 Torr, and holds while adsorbed molecules mostly desorb again. None is given where they would mostly fill the site.", "rates": [{"celsius": 250, "log10_per_second": {"r²SCAN+rVV10": null, "HSE06-D3(BJ)": 4.2, "rev-vdW-DF2": null, "RPBE": -1.6}}, {"celsius": 600, "log10_per_second": {"r²SCAN+rVV10": null, "HSE06-D3(BJ)": 3.4, "rev-vdW-DF2": 4.5, "RPBE": -0.1}}]}, {"of": "From the adsorbed complex over the saddle. The molecule can desorb instead, so this doesn't rank gases by how readily they react.", "rates": [{"celsius": 25, "log10_per_second": {"r²SCAN+rVV10": 10.7, "HSE06-D3(BJ)": 7.5, "rev-vdW-DF2": 10.1, "RPBE": null}, "spread_in_decades": 3.2}, {"celsius": 250, "log10_per_second": {"r²SCAN+rVV10": 11.2, "HSE06-D3(BJ)": 9.4, "rev-vdW-DF2": 10.8, "RPBE": null}, "spread_in_decades": 1.8}, {"celsius": 600, "log10_per_second": {"r²SCAN+rVV10": 11.4, "HSE06-D3(BJ)": 10.4, "rev-vdW-DF2": 11.2, "RPBE": null}, "spread_in_decades": 1.0}]}, {"of": "Backwards from the path's end over the saddle. ", "rates": [{"celsius": 25, "log10_per_second": {"r²SCAN+rVV10": -2.2, "HSE06-D3(BJ)": -6.3, "rev-vdW-DF2": 1.3, "RPBE": 1.4}, "spread_in_decades": 7.6}, {"celsius": 250, "log10_per_second": {"r²SCAN+rVV10": 4.2, "HSE06-D3(BJ)": 1.8, "rev-vdW-DF2": 6.2, "RPBE": 6.3}, "spread_in_decades": 4.4}, {"celsius": 600, "log10_per_second": {"r²SCAN+rVV10": 7.6, "HSE06-D3(BJ)": 6.2, "rev-vdW-DF2": 8.8, "RPBE": 8.8}, "spread_in_decades": 2.6}]}]}, "notes": ["In the potential, 2 of the 12 paths that were found reached the product with no saddle."], "states": {"about": "All of these are r²SCAN+rVV10's, unless a key names another method. An atom's number is its place in the cell, and a bonded neighbour is any atom within about 1.3 times the sum of the covalent radii, which at a saddle can be a mere contact. Energies count from the surface before the step, with any arriving gas far away. An imaginary wavenumber is from DFT's curvature along a direction that the optimiser's model gave, so its size is roughly a lower limit. A slab's gap and edges are those of the whole thin slab at its k-points, surface states and underside included, so they aren't the material's own. Where a molecule has no bound empty level, its LUMO is a state of its box. The dipole is the whole cell's, and is positive where its positive end is on top. Bader's charges are from VASP's smooth valence density, in basins that critic2 found, and in tests lay up to 0.23 e from those of our DFT code (about 6% of Si's, and 10% of H's). ", "in_order": [{"state": "the surface before the step", "is": "a minimum", "bonded_neighbours_Å": {"In99": "O113 2.08, O88 2.14, O77 2.15, O109 2.16, O90 2.29", "O109": "In107 2.13, In106 2.15, In99 2.16"}, "bader_charges_e": {"In99": 1.88, "O109": -1.24}, "gap_eV": {"r²SCAN+rVV10": 1.39, "HSE06-D3(BJ)": 2.35}, "band_edges_from_the_vacuum_eV": {"r²SCAN+rVV10": {"highest_filled": -6.52, "lowest_empty": -5.13}, "HSE06-D3(BJ)": {"highest_filled": -7.22, "lowest_empty": -4.87}}, "dipole_e_Å": -0.04}, {"state": "the arriving gas", "is": "a molecule of Cl₂", "lengths_Å": {"Cl121–Cl122": 1.99}, "bonded_neighbours_Å": {"Cl121": "Cl122 1.99", "Cl122": "Cl121 1.99"}, "bader_charges_e": {"Cl121": 0.0, "Cl122": 0.0}, "homo_lumo_gap_eV": {"r²SCAN+rVV10": 3.5, "HSE06-D3(BJ)": 4.8}}, {"state": "the adsorbed complex", "is": "a minimum off the path, the lowest that was found with the gas whole, which may lie at another site", "energy_eV": -0.67, "lengths_Å": {"Cl121–Cl122": 2.05, "Cl122–In97": 2.74, "Cl122–O114": 2.62}, "bonded_neighbours_Å": {"In97": "O90 2.09, O114 2.15, O71 2.15, O85 2.18, O91 2.20, Cl122 2.74", "O114": "In102 2.10, In97 2.15, In95 2.17", "Cl121": "Cl122 2.05", "Cl122": "Cl121 2.05, In97 2.74"}, "bader_charges_e": {"In97": 1.89, "O114": -1.17, "Cl121": -0.07, "Cl122": 0.0, "sum over the atoms from the gas": -0.08}, "gap_eV": {"r²SCAN+rVV10": 1.33, "HSE06-D3(BJ)": 2.36}, "dipole_e_Å": 0.03, "other_bonds_since_the_reactants": "In97–Cl122 formed"}, {"state": "the path's start", "is": "a minimum", "energy_eV": -0.64, "lengths_Å": {"Cl121–Cl122": 2.1, "In99–Cl121": 3.62, "O109–Cl122": 3.56}, "other_bonds_since_the_reactants": "In103–Cl121 and In106–Cl121 formed"}, {"state": "the saddle", "is": "a saddle", "energy_eV": -0.6, "lengths_Å": {"Cl121–Cl122": 2.35, "In99–Cl121": 3.58, "O109–Cl122": 3.5}, "bonded_neighbours_Å": {"In99": "O113 2.11, O109 2.17, O88 2.22, O77 2.23, O90 2.28, Cl122 2.77", "O109": "In106 2.11, In107 2.11, In99 2.17", "Cl121": "O115 2.07, Cl122 2.35, In103 2.67, In106 2.83", "Cl122": "Cl121 2.35, In99 2.77"}, "bader_charges_e": {"In99": 1.91, "O109": -1.24, "Cl121": -0.02, "Cl122": -0.35, "sum over the atoms from the gas": -0.37}, "gap_eV": {"r²SCAN+rVV10": 1.37, "HSE06-D3(BJ)": 2.35}, "dipole_e_Å": -0.24, "other_bonds_since_the_reactants": "In103–Cl121, In106–Cl121 and O115–Cl121 formed"}, {"state": "the path's end", "is": "a minimum", "energy_eV": -1.48, "lengths_Å": {"Cl121–Cl122": 3.52, "In99–Cl121": 4.69, "O109–Cl122": 3.98}, "bonded_neighbours_Å": {"In99": "O113 2.11, O109 2.20, O77 2.22, O88 2.26, O90 2.28, Cl122 2.70", "O109": "In106 2.09, In107 2.13, In99 2.20", "Cl121": "O115 1.69, In103 2.73", "Cl122": "In99 2.70, In103 2.76"}, "bader_charges_e": {"In99": 1.91, "O109": -1.24, "Cl121": 0.15, "Cl122": -0.67, "sum over the atoms from the gas": -0.51}, "gap_eV": {"r²SCAN+rVV10": 1.39, "HSE06-D3(BJ)": 2.36}, "dipole_e_Å": -0.14, "other_bonds_since_the_reactants": "In99–Cl122, In103–Cl121, In103–Cl122 and O115–Cl121 formed, and In103–O115 parted"}]}, "structures": {"about": "Positions in Å of the reacting groups and the atoms that hold them, with the vacuum along +z. The minima and saddles are r²SCAN+rVV10's. The slab is periodic in its plane, so two bonded atoms may be printed a cell apart.", "the path's start": "O77 6.83 0.06 10.76; O88 9.07 0.72 12.32; O90 7.53 -2.15 12.60; In99 7.09 0.06 12.92; In103 11.05 0.17 13.01; In106 8.94 2.88 13.11; In107 5.17 3.20 13.11; O109 6.97 2.15 13.48; O113 5.28 -0.82 13.48; O115 10.91 2.27 13.70; Cl121 9.60 1.02 15.35; Cl122 8.04 -0.27 15.88", "the saddle": "O77 6.85 0.07 10.80; O88 9.12 0.76 12.30; O90 7.53 -2.16 12.56; In99 7.15 0.04 13.01; In103 11.03 0.12 12.99; In106 8.90 2.91 13.08; In107 5.17 3.19 13.11; O109 6.97 2.15 13.47; O113 5.29 -0.83 13.47; O115 10.89 2.35 13.81; Cl121 9.81 1.17 15.12; Cl122 8.13 -0.41 15.56", "the path's end": "O77 6.90 0.10 10.84; O88 9.19 0.88 12.41; O90 7.48 -2.20 12.41; In99 7.21 -0.02 13.03; In103 10.93 -0.06 13.18; In106 8.78 2.96 13.08; In107 5.15 3.17 13.12; O109 6.94 2.10 13.55; O113 5.31 -0.83 13.47; O115 10.83 2.83 13.92; Cl121 10.96 1.76 15.21; Cl122 8.95 -1.10 14.80"}, "notes_on_the_results": {"doubts": ["Another proposed path, which might be lower, came to nothing in DFT. A self-consistent calculation didn't converge.", "One of the potential's lowest adsorbed complexes reacted as DFT relaxed it, by this step or another, so there may be a way with no barrier."]}, "run_times": ["search for the step's paths with the learned potential PET-MAD and D3(BJ) (122 atoms): 3,278 s on 16 vCPUs (AMD EPYC).", "starts for a second search with the learned potential PET-MAD and D3(BJ) (122 atoms): 345 s on 8 vCPUs (AMD EPYC).", "searches for saddles and their ends with a learned potential, and not DFT (122 atoms): 30 s on one shared H100.", "single points on a second search's paths with the learned potential PET-MAD and D3(BJ) (122 atoms): 137 s on 4 vCPUs (AMD EPYC).", "r²SCAN+rVV10 relaxation in VASP, with the learned potential PET-MAD choosing the steps, 9 runs (120 to 122 atoms): 780 to 4,298 s each on 32 vCPUs (AMD EPYC, Intel Xeon).", "r²SCAN+rVV10 single point in VASP, after a rough start in RPBE, 12 runs (120 to 122 atoms): 533 to 1,252 s each on 32 vCPUs (AMD EPYC, Intel Xeon).", "r²SCAN+rVV10 relaxation of a molecule in VASP, with the learned potential PET-MAD choosing the steps (2 atoms): 92 s on 8 vCPUs (AMD EPYC).", "r²SCAN+rVV10 single point of a molecule in VASP, after a rough start in RPBE (2 atoms): 130 s on 8 vCPUs (AMD EPYC).", "r²SCAN+rVV10 search for saddles and their ends in VASP, with the learned potential PET-MAD choosing the steps (122 atoms): 73,106 s on 32 vCPUs (AMD EPYC).", "rev-vdW-DF2 single point in VASP, after a rough start in RPBE, 5 runs (120 to 122 atoms): 483 to 617 s each on 16 vCPUs (AMD EPYC, Intel Xeon).", "RPBE single point in VASP, after a rough start in RPBE, 5 runs (120 to 122 atoms): 435 to 631 s each on 16 vCPUs (AMD EPYC, Intel Xeon).", "HSE06-D3(BJ) single point in VASP, after a rough start in RPBE, 5 runs (120 to 122 atoms): 1,349 to 2,985 s each on 32 vCPUs (AMD EPYC, Intel Xeon).", "rev-vdW-DF2 single point of a molecule in VASP, after a rough start in RPBE (2 atoms): 137 s on 8 vCPUs (AMD EPYC).", "RPBE single point of a molecule in VASP, after a rough start in RPBE (2 atoms): 50 s on 8 vCPUs (AMD EPYC).", "HSE06-D3(BJ) single point of a molecule in VASP, after a rough start in RPBE (2 atoms): 31 s on 8 vCPUs (AMD EPYC).", "r²SCAN+rVV10 force constants by finite differences in VASP, 4 runs (120 to 122 atoms): 7,615 to 15,262 s each on 32 vCPUs (AMD EPYC, Intel Xeon).", "r²SCAN+rVV10 force constants by finite differences in VASP (2 atoms): 271 s on 8 vCPUs (AMD EPYC)."]}